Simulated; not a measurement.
{"formula": "Tl2In3GaI6", "space_group": "C2/m", "property": "electric field gradients and quadrupole couplings", "method": {"name": "r²SCAN+rVV10", "program": "dft", "known_error": "In our tests on 74 crystals, 83 quadrupole couplings of various elements lay typically 10% from the measured ones, and within 25% four times in five, though small ones can be far off."}, "notes": ["The gradients are for atoms at rest. Vzz is the tensor's principal value of largest size. A coupling is the size of eQVzz/h, for the isotope's tabulated quadrupole moment Q (Stone, IAEA, INDC(NDS)-0833, 2021). A site's number counts its element's sites in the structure's order.", "Spin–orbit coupling is left out, which can move the gradients at and beside Tl, In and I. In our tests it moved some heavy elements' by next to nothing, and Bi's in Bi₂Se₃ by over half.", "We haven't compared a gradient at Tl with measurement, so the known error doesn't cover it.", "The remaining notes are on the crystal's structure and ground state.", "Without spin–orbit coupling, the gap in r²SCAN+rVV10 of a halide of Tl or Pb is typically about 10% too narrow.", "With spin–orbit coupling a gap in r²SCAN+rVV10 is usually too narrow, so it needn't be nearer the real one than the gap without."], "values": {"sites": {"Tl": {"Vzz_1e21_V_per_m2": 1.57, "asymmetry": 0.48}, "In1": {"Vzz_1e21_V_per_m2": -1.34, "asymmetry": 0.37, "isotope": "115In", "quadrupole_coupling_size_MHz": 25.0, "highest_NQR_line_MHz": 4.13}, "In2": {"Vzz_1e21_V_per_m2": 0.69, "asymmetry": 0.11, "isotope": "115In", "quadrupole_coupling_size_MHz": 12.8, "highest_NQR_line_MHz": 2.14}, "Ga": {"Vzz_1e21_V_per_m2": -1.15, "asymmetry": 0.23, "isotope": "69Ga", "quadrupole_coupling_size_MHz": 4.76, "highest_NQR_line_MHz": 2.4}, "I1": {"Vzz_1e21_V_per_m2": 1.21, "asymmetry": 0.21, "Vzz_axis": "at 26° to its shortest bond (to Ga)", "isotope": "127I", "quadrupole_coupling_size_MHz": 20.1, "highest_NQR_line_MHz": 5.98}, "I2": {"Vzz_1e21_V_per_m2": 0.69, "asymmetry": 0.16, "Vzz_axis": "at 43° to its shortest bond (to In)", "isotope": "127I", "quadrupole_coupling_size_MHz": 11.4, "highest_NQR_line_MHz": 3.41}, "I3": {"Vzz_1e21_V_per_m2": -0.75, "asymmetry": 0.01, "Vzz_axis": "along a", "isotope": "127I", "quadrupole_coupling_size_MHz": 12.4, "highest_NQR_line_MHz": 3.72}}}, "structure": {"cell": {"a": 21.099, "b": 4.831, "c": 9.704, "beta": 103.31}, "sites": [["Tl", "4i", 0.3359, 0, 0.1643], ["In", "2a", 0, 0, 0], ["In", "4i", 0.3305, 0, 0.6585], ["Ga", "2c", 0, 0, 0.5], ["I", "4i", 0.1586, 0, 0.5824], ["I", "4i", 0.1662, 0, 0.0912], ["I", "4i", 0.4958, 0, 0.7369]], "relaxed_in": "r²SCAN+rVV10", "starting_structure": "a calculated one from the Alexandria database"}, "ground_state": {"method": "r²SCAN+rVV10", "program": "dft", "energy_above_hull_meV_per_atom": 71, "magnetic_order": "none"}, "notes_on_the_results": {"notes": ["By Löwdin's projections, I1's p orbital along the axis of Vzz holds 1.72 electrons, and the two across it 1.73 each on average; I2's p orbital along the axis of Vzz holds 1.73 electrons, and the two across it 1.73 each on average; I3's p orbital along the axis of Vzz holds 1.73 electrons, and the two across it 1.73 each on average. These counts move charge from anions to cations, so they compare only between sites with like neighbours, and to about 0.03 electron. In our tests an imbalance of under 0.2 electron followed the gradient poorly."]}, "run_times": {"this_property": ["r²SCAN+rVV10 single point with electric field gradients (12 atoms, 96 k-points): 32 s on 16 vCPUs (Intel Xeon).", "r²SCAN+rVV10 single point (12 atoms, 96 k-points): 29 s on 16 vCPUs (Intel Xeon).", "Together these used 16 vCPU-minutes."]}}